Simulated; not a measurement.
{"formula": "KDy2Cl7", "space_group": "P2_1/c", "property": "orbital make-up of the electronic states", "method": {"name": "r²SCAN+rVV10, with Löwdin's projections of the states", "program": "our DFT code", "known_error": "In our tests on 61 crystals, our DFT code and VASP agreed within 0.05 eV on a centre and 1 point on a share nine times in ten, but another choice of orbitals often changes a share by 10 to 60% of itself, and typically moves a centre by 0.1 eV, or by 0.3 for an early metal's d and 0.7 for a metal's p."}, "notes": ["Our DFT code projects the states on free atoms' orbitals, made orthogonal by Löwdin's method, and our own script averages over energy, so counts and shares are approximate.", "A shell's centre is the mean energy of the middle 80% of its filled states, over all its element's atoms, and its marks are the means around their 10% and 90% points. Its count includes its share of the bonds, so a formally empty shell has one too.", "Energies are from the valence-band top, and states are counted down to −17 eV. A shell may have gaps between its marks, so its centre is a mean and needn't be a level. Weight in a distant band can pull a mark far out, and the centre too.", "The shares of the highest filled and the lowest empty state are means over any states that are degenerate with them. Those within 0.3 eV can differ, since a flatter band nearby can outweigh that state.", "The rest of the states lies in shells that aren't named, such as most elements' outer s, or in no orbital, as between the atoms. Most metals' empty p shells aren't projected on, so their neighbours' counts and shares take in part of that weight.", "The d shell of Dy is wide enough to take in part of the neighbours' states, so its weight in the filled states can be too high.", "The remaining notes are on the crystal's structure and ground state.", "Dy is calculated as trivalent, with its 4f electrons held in the core, so their moment and levels are left out. Its PAW file is pslibrary's, regenerated with an added f projector that was set by agreement with VASP.", "The gap in r²SCAN+rVV10 is usually too narrow, but the 4f levels that are left out, above all Pr's and Tb's, can really lie inside a wide gap, and make the real one narrower still."], "caution": "The crystal's structure or ground state is in some doubt; see the notes after the results.", "structure": {"cell": {"a": 6.82, "b": 12.525, "c": 12.459, "beta": 90.4}, "sites": [["K", "4e", 0.3018, 0.2089, 0.4591], ["Dy", "4e", 0.2097, 0.6614, 0.7532], ["Dy", "4e", 0.2872, 0.5363, 0.2626], ["Cl", "4e", 0.0153, 0.6713, 0.3349], ["Cl", "4e", 0.0627, 0.067, 0.6217], ["Cl", "4e", 0.0605, 0.0918, 0.8852], ["Cl", "4e", 0.2357, 0.6844, 0.0994], ["Cl", "4e", 0.4222, 0.5223, 0.8716], ["Cl", "4e", 0.4556, 0.5707, 0.6132], ["Cl", "4e", 0.5072, 0.7085, 0.3197]], "relaxed_in": "r²SCAN+rVV10", "starting_structure": "a measured one from the Crystallography Open Database"}, "values": {"filled_shells": {"K 3p": {"electrons_per_atom": 6.0, "centre_eV": -11.22, "lower_mark_eV": -11.3, "upper_mark_eV": -11.2}, "Dy 5d": {"electrons_per_atom": 1.7, "centre_eV": null, "lower_mark_eV": null, "upper_mark_eV": -0.9}, "Cl 3p": {"electrons_per_atom": 5.5, "centre_eV": -1.36, "lower_mark_eV": -2.6, "upper_mark_eV": -0.3}}, "shares_within_0.3_eV_of_the_valence_band_top_percent": {"Cl 3p": 98, "Dy 5d": 1, "the rest": 1}, "shares_within_0.3_eV_of_the_conduction_band_bottom_percent": {"Dy 5d": 80, "Cl 3p": 9, "the rest": 11}, "shares_of_the_highest_filled_state_percent": {"Cl 3p": 99, "Dy 5d": 1, "the rest": 1}, "shares_of_the_lowest_empty_state_percent": {"Dy 5d": 80, "Cl 3p": 6, "the rest": 13}}, "ground_state": {"method": "r²SCAN+rVV10", "program": "our DFT code", "energy_above_hull_meV_per_atom": 0, "magnetic_order_without_4f_moments": "none"}, "notes_on_the_results": {"notes": ["Part of Dy 5d lies far down, among the s bands, which pull its lower mark down to −13.5 eV, and can pull its centre too, which comes out at −3.59 eV, so neither is given as a value.", "The highest energy at which K 3p holds most of the states is −11.15 eV, and the next band begins 7.85 eV above that.", "The remaining notes are on the crystal's structure and ground state.", "The crystal's relaxation moved far from the starting structure."]}, "run_times": {"this_property": ["Our DFT code, r²SCAN+rVV10 single point with density of states (40 atoms, 36 k-points, 200-point k-mesh for the density of states): 3.5 min on 16 vCPUs (AMD EPYC)."]}}